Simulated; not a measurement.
{"formula": "Ag2CrO2(PO4)", "space_group": "C2/m", "property": "orbital make-up of the electronic states", "method": {"name": "r²SCAN+U (U = 1 eV on Cr), with Löwdin's projections of the states", "program": "our DFT code", "known_error": "In our tests on eleven compounds of Cr to Ni, VASP's U, which acts on other orbitals than our DFT code's, gave the d states 1 to 9 points more of the valence edge, in one made the lowest empty state another band's, and moved the d states' centre up by up to 0.4 eV and the anion's p down by up to 0.6 in the five where those were compared, while another choice of orbitals often changes a share by 10 to 60% of itself."}, "notes": ["Our DFT code projects the states on free atoms' orbitals, made orthogonal by Löwdin's method, and our own script averages over energy, so counts and shares are approximate.", "A shell's centre is the mean energy of the middle 80% of its filled states, over all its element's atoms, and its marks are the means around their 10% and 90% points. Its count includes its share of the bonds, so a formally empty shell has one too.", "What a shell has below the lowest energy that is counted, as in the 2s bands of N, O and F, is left out, so its count can be short.", "Energies are from the valence-band top, and states are counted down to −12 eV. A shell may have gaps between its marks, so its centre is a mean and needn't be a level. Weight in a distant band can pull a mark far out, and the centre too.", "The U lowers the filled states of the shell that it acts on and raises the empty ones, so these figures depend on its size.", "The shares of the highest filled and the lowest empty state are means over any states that are degenerate with them. Those within 0.3 eV can differ, since a flatter band nearby can outweigh that state.", "The rest of the states lies in shells that aren't named, such as most elements' outer s, or in no orbital, as between the atoms. Most metals' empty p shells aren't projected on, so their neighbours' counts and shares take in part of that weight.", "The remaining notes are on the crystal's structure and ground state.", "r²SCAN+U can choose the wrong magnetic order, or give one to a crystal that really has none."], "caution": "The crystal's structure or ground state is in some doubt; see the notes after the results.", "values": {"filled_shells": {"Ag 4d": {"electrons_per_atom": 9.8, "centre_eV": -2.11, "lower_mark_eV": -3.9, "upper_mark_eV": -1.0}, "Cr 3d": {"electrons_per_atom": 3.9, "centre_eV": -4.42, "lower_mark_eV": -6.7, "upper_mark_eV": -1.2}, "P 3p": {"electrons_per_atom": 1.0, "centre_eV": -6.44, "lower_mark_eV": -7.5, "upper_mark_eV": -3.1}, "O 2p": {"electrons_per_atom": 4.9, "centre_eV": -4.15, "lower_mark_eV": -7.3, "upper_mark_eV": -1.4}}, "shares_within_0.3_eV_of_the_valence_band_top_percent": {"O 2p": 46, "Ag 4d": 34, "Cr 3d": 16, "the rest": 4}, "shares_within_0.3_eV_of_the_conduction_band_bottom_percent": {"Cr 3d": 52, "O 2p": 39, "Ag 4d": 3, "P 3p": 1, "the rest": 5}, "shares_of_the_highest_filled_state_percent": {"O 2p": 50, "Ag 4d": 31, "Cr 3d": 15, "the rest": 3}, "shares_of_the_lowest_empty_state_percent": {"Cr 3d": 55, "O 2p": 36, "Ag 4d": 2, "the rest": 6}, "other_spins_edge_below_the_valence_band_top_eV": 0.43, "other_spins_edge_above_the_conduction_band_bottom_eV": 1.06, "top_and_bottom_have_opposite_spins": false}, "structure": {"cell": {"a": 12.204, "b": 6.321, "c": 6.329, "beta": 91.32}, "sites": [["Ag", "8j", 0.1041, 0.2545, 0.1261], ["Cr", "4i", 0.1185, 0, 0.5791], ["P", "4i", 0.3458, 0, 0.3435], ["O", "4i", 0.0094, 0, 0.3038], ["O", "4i", 0.2123, 0, 0.7586], ["O", "4i", 0.2184, 0, 0.3237], ["O", "4i", 0.3937, 0, 0.1218], ["O", "8j", 0.116, 0.3044, 0.532]], "relaxed_in": "r²SCAN+U (U = 1 eV on Cr)", "starting_structure": "a calculated one from the Open Quantum Materials Database"}, "ground_state": {"method": "r²SCAN+U", "program": "our DFT code", "energy_above_hull_meV_per_atom": 61, "magnetic_order": "ferromagnetic", "kind_of_order_is_decided_in_this_method": false}, "notes_on_the_results": {"notes": ["The remaining notes are on the crystal's structure and ground state.", "The magnetic order is undecided, since the lowest states are too close to rank with confidence.", "The gap depends on the order: in r²SCAN+U and on the same k-points, another state, with opposed spins and no net moment, has a gap that is 0.25 eV wider.", "The electrons with a U may settle in several states, and this is the lowest that a search found in this cell.", "In our tests on oxides of tetravalent or pentavalent Cr, so narrow a gap in r²SCAN with a U was typically a quarter of HSE06's. So it may be several times too narrow, though the only one that we could set against measurement was too wide."]}, "run_times": {"this_property": ["Our DFT code, r²SCAN+U single point with density of states (20 atoms, 5×5×5 k-mesh, 900-point k-mesh for the density of states, spin-polarised): 1.7 min on 16 vCPUs (AMD EPYC)."]}}